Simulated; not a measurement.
{"formula": "Hf6MnAl2", "space_group": "P-62m", "property": "magnetic moments under pressure", "method": {"name": "r²SCAN, from cells of slightly less and more volume with the shape and atoms relaxed, at 0 K", "program": "dft", "known_error": "In our tests of r²SCAN on three strongly magnetic metals, the net moment's fall with pressure was within 12% of the measured one in two of them, but three times too small in YFe₂, and in 29 crystals whose d ln m/d ln V was 1 or more, another meta-GGA found no magnetic order in half, and typically differed by a factor of two in the rest."}, "notes": ["The values leave out spin–orbit coupling.", "The remaining notes are on the crystal's structure and ground state.", "A non-collinear magnetic order, of which none was calculated, may be lower.", "r²SCAN can give a metal moments that are too large, or that the real one lacks, and can choose the wrong order."], "values": {"log_moment_slope_with_log_volume": 4.25, "hydrostatic_bulk_modulus_GPa": 104}, "structure": {"cell": {"a": 7.869, "c": 3.317}, "sites": [["Hf", "3f", 0.3865, 0, 0], ["Hf", "3g", 0.7383, 0, 0.5], ["Mn", "1a", 0, 0, 0], ["Al", "2d", "1/3", "2/3", 0.5]], "relaxed_in": "r²SCAN", "starting_structure": "a calculated one from the Alexandria database"}, "ground_state": {"method": "r²SCAN", "program": "dft", "energy_above_hull_meV_per_atom": 36, "magnetic_order": "antiferromagnetic"}, "notes_on_the_results": {"notes": ["With 2% less and more volume (steps of 0.02 in ln V), and the shape and atoms relaxed, in the same magnetic order, the pressure changes by +2.15 and −2.03 GPa, which is a bulk modulus of 104 GPa. Each 1% of volume changes a by 0.26% and c by 0.48%.", "The integral of the spin density's size, which is 0.52 μB per atom, changes by −9.00% when squeezed and by +8.02% when stretched, so d ln m/d ln V is 4.25."]}, "run_times": {"this_property": ["r²SCAN relaxation in a fixed cell, 6 runs (18 atoms, 256 k-points, spin-polarised): from 2.9 min (2 steps) to 8.7 min (4 steps) on 16 vCPUs (Intel Xeon), summing to 31 min."]}}